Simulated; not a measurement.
{"formula": "BaZn2(AsO4)2", "space_group": "P2_1/c", "property": "point defect", "of": {"defect": "Yb on Ba's site"}, "method": {"name": "r²SCAN supercell at one k-point, searched from several starting structures in PBEsol, corrected for its size, and set against HSE06's band edges", "program": "VASP 6.6.1, with our DFT code for the band edges and the permittivity, and pydefect 0.10.1 for the correction", "known_error": "Levels of a 4f shell weren't checked against measurement, but in r²SCAN Eu's lay 1.1 and 2.9 eV nearer the valence band, in two crystals, than an empirical model of spectra puts them; formation energies were 0.5 eV off for Schottky and Frenkel pairs, nearly all in halides, and a like calculation of neutral oxygen vacancies was 0.8 eV off."}, "notes": ["Charges from +2 to −2 were calculated, in a supercell of 104 atoms whose images lie 12.7 Å apart. There, at one mean-value k-point, away from Γ, VASP relaxed 15 defect structures with PBEsol, and then, with r²SCAN, the best at each charge that the defect held. A relaxation stops, often at its first step in the second functional, once it is predicted to gain under 4 meV more in the first or 8 meV in the second, and that gain is counted. One that runs out of steps may have up to 50 meV left. The size correction (after Kumagai and Oba) uses a static permittivity of 7.2 to 7.5 by axis.", "An electron that might trap itself beside it wasn't sought. Only the nearest neighbours are listed, so longer bonds may be left out.", "The remaining notes are on the crystal's structure and ground state.", "The gap in r²SCAN is typically 20 to 30% too narrow, by our tests."], "caution": "Some of these results are doubtful; see the notes after them.", "structure": {"cell": {"a": 8.831, "b": 10.027, "c": 9.405, "beta": 91.41}, "sites": [["Ba", "4e", 0.2491, 0.0855, 0.1097], ["Zn", "4e", 0.0804, 0.6857, 0.0568], ["Zn", "4e", 0.4291, 0.0758, 0.7194], ["As", "4e", 0.0598, 0.0861, 0.7431], ["As", "4e", 0.4476, 0.7007, 0.067], ["O", "4e", 0.0093, 0.0638, 0.3076], ["O", "4e", 0.06, 0.1958, 0.6081], ["O", "4e", 0.0547, 0.6308, 0.6226], ["O", "4e", 0.2364, 0.08, 0.8174], ["O", "4e", 0.282, 0.6424, 0.0018], ["O", "4e", 0.4195, 0.1942, 0.5594], ["O", "4e", 0.4383, 0.6381, 0.6206], ["O", "4e", 0.4903, 0.1032, 0.2959]], "relaxed_in": "r²SCAN", "starting_structure": "a measured one from the Crystallography Open Database"}, "values": {"stable_charges": null, "transition_levels": null, "formation_energy_with_fermi_level_at_valence_band_top_eV": null, "formation_energy_with_fermi_level_in_mid_gap_eV": null}, "ground_state": {"method": "r²SCAN", "program": "our DFT code", "energy_above_hull_meV_per_atom": 0, "magnetic_order": "none"}, "notes_on_the_results": {"notes": ["The band edges are HSE06's, by our DFT code, 5.2 eV apart. Aligned by the mean electrostatic potential, HSE06's valence-band top lies 0.90 eV below r²SCAN's, and its conduction-band bottom 0.44 eV above r²SCAN's, whose gap is 3.86 eV with the supercell's settings. Unless it is said below, a deep level stays put while those edges move, so its depth changes by that edge's shift.", "The defect's levels aren't settled, since at a charge of +2, +1, −1 and −2 a run didn't finish or didn't settle.", "The study goes on without counting those runs of the defect, so none of the numbers below is settled. That leaves no calculated state at a charge of +2, +1, −1 and −2, though one there may be stable. It may lie far lower, so any formation energy below may be far too high, and any charge beyond those that were calculated is a guess. The states that are counted give no level in the gap.", "At a charge of 0, it has 7 O at 2.45 to 2.69 Å, where Ba had 7 O at 2.72 to 2.86 Å.", "Formation energy, not settled: 1.42 eV with the Fermi level in mid-gap (1.42 eV at the valence-band top and 1.42 eV at the conduction-band bottom), under the conditions of growth that favour the defect most, with chemical potentials, counted from the elements at 0 K, of −6.98 eV for Yb and −6.34 eV for Ba, in equilibrium with solid YbAsO₄ from the Materials Project, solid Zn₇O₂(AsO₆)(AsO₄) (structure by analogy), solid Zn₃(AsO₄)₂ from the Materials Project and solid Zn₃As₂O₆ from the Materials Project.", "At a charge of +2, 0 and −1 at least one starting structure didn't settle, or rearranged the whole cell, and is left out. Where Yb has a partly filled d or f shell, its levels are less sure, since r²SCAN misplaces such a shell. Spin–orbit coupling is left out, though it is strong in the f shell of Yb. Not every starting structure settled in the search for a distortion that traps a hole at a charge of 0, so a lower state at a charge of +1 may have been missed."]}, "run_times": {"this_property": ["Our DFT code, r²SCAN single point (52 atoms, 16 k-points): 13 s on 16 vCPUs (AMD EPYC).", "Our DFT code, HSE06 single point (52 atoms, 8 k-points): 4.2 min on 32 vCPUs (AMD EPYC).", "Our DFT code, r²SCAN single point with band energies (52 atoms, 24 k-points, bands at 4 k-points): 19 s on 16 vCPUs (AMD EPYC).", "Our DFT code, r²SCAN DFPT Γ-point phonons, permittivity and Born charges with their ground state (52 atoms, 16 k-points, further k-points of its own for the field's response): 4.8 min on 16 vCPUs (AMD EPYC).", "pydefect, finite-size charge corrections, 7 runs: 1 to 3 s each on 4 vCPUs (AMD EPYC), summing to 16 s.", "Its runs, timed or not, include those on the perfect crystal, and any on an element, but not those behind its hull of competing phases."]}}